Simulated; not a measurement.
{"formula": "PdCl4", "space_group": "C2/c", "property": "refractive index and optical absorption", "method": {"name": "r²SCAN+rVV10 by independent particles, moved to HSE06's gap, without excitons, local fields, phonons or spin–orbit coupling", "program": "dft", "known_error": "In our tests on 54 crystals with direct gaps over 1.2 eV, it missed the refractive index measured below the gap by 3% on average, while Abbe numbers were about a quarter too high, and absorption near the edge was often only half the measured."}, "notes": ["The onsets share the error of HSE06's gap. We have no test on such crystals, and in our tests on nine compounds of Pd, Pt or Ir without moments, none an oxide, fluoride or chloride, HSE06 missed the measured gap by 0.3 eV on average, either way.", "Coordinates of k are in the reciprocal axes of the conventional cell."], "caution": "Some of these results are doubtful; see the notes after them.", "structure": {"cell": {"a": 6.852, "b": 13.649, "c": 5.978, "beta": 124.58}, "sites": [["Pd", "4e", 0, 0.0628, 0.25], ["Cl", "8f", 0.2325, 0.0625, 0.724], ["Cl", "8f", 0.2382, 0.1784, 0.2483]], "relaxed_in": "r²SCAN+rVV10", "starting_structure": "a calculated one from the Open Quantum Materials Database"}, "values": {"refractive_index_at_long_wavelengths": 2.66, "electronic_permittivity": 7.07, "refractive_index_at_589_nm": 3.72, "refractive_index_at_589_nm_by_polarisation": {"at 20° from a": 3.39, "along b": 3.61, "at 14° from c": 4.14}, "birefringence_at_long_wavelengths": 0.212, "birefringence_at_589_nm": 0.751, "abbe_number": null, "onset_of_direct_absorption_at_1_per_μm_eV": 1.92, "onset_above_band_gap_eV": 0.09, "onset_of_direct_absorption_at_10_per_μm_eV": 2.13, "direct_absorption_at_589_nm_per_μm": 6.7, "efficiency_of_an_ideal_solar_cell_0.5_μm_thick_by_direct_absorption_percent": 23.1}, "ground_state": {"method": "r²SCAN+rVV10", "program": "dft", "energy_above_hull_meV_per_atom": 16, "magnetic_order": "none"}, "notes_on_the_results": {"notes": ["Every transition is moved up by 0.98 eV, which makes the least direct gap 1.90 eV, as in HSE06. The band gap in HSE06 is 1.83 eV, and without phonons nothing is absorbed between the two.", "The transition across r²SCAN+rVV10's least direct gap, at a point near k = (0.25, 1, 0.1), is weak: its Kane energy 2|p|²/m is 0.03 eV, as a mean over polarisations. The first transition at that point whose mean Kane energy is 1 eV or more lies 2.92 eV higher.", "Some polarisation reaches 1 per μm at 1.90 eV, and at 2.02 eV all of them do, a spread of 0.12 eV. The first polarisation lies at 9° from c and the last along b, 90° apart.", "Up to 9 eV, the mean ε₂, smoothed by 0.1 eV, has peaks of 11 at 2.9 eV and 11 at 4.7 eV.", "Light of 589 nm lies above the direct gap, so the index there is the real part of a complex one, which we haven't tested and which can change fast with the wavelength. The mean index doesn't rise from 656 nm to 486, where it is 3.33 and 3.25, so it has no Abbe number.", "Sunlight (AM1.5G) offers 19.0 mA/cm² above the band gap of 1.83 eV, of which a film 500 nm thick on a mirror, with no reflection at its front, absorbs 16.5 by direct transitions. With only the radiative loss of a perfect absorber with that gap, a film's efficiency would be 23.1%. That is as uncertain as the absorption near the edge.", "The shift exceeds the gap that it corrects, so the strength of the absorption near the edge is uncertain. Local fields would lower the index and the absorption most for light polarised perpendicular to its chains.", "The remaining notes are on the crystal's structure and ground state.", "The crystal's relaxation moved far from the starting structure.", "Another structure of this formula, one built by analogy with a form of PtI₄, in space group Pbca, lies 15 meV per atom below the crystal.", "In our tests on compounds of Rh, Ir, Pd, Pt or Au with oxygen or a halogen, so narrow a gap in r²SCAN+rVV10 was typically 45 to 65% narrower than HSE06's, which may itself be too wide."]}, "run_times": {"this_property": ["HSE06 single point with band energies (10 atoms, 75 k-points, bands at 8 k-points): 14 s on 16 vCPUs (AMD EPYC).", "r²SCAN+rVV10 single point with independent-particle optics (10 atoms, 144 k-points, 36-point k-mesh for the optics, 100 bands, k·p interpolation between the k-points): 62 s on 4 vCPUs (Intel Xeon).", "r²SCAN+rVV10 single point with independent-particle optics (10 atoms, 144 k-points, 1 k-point for the optics, 26 empty bands): 43 s on 4 vCPUs (Intel Xeon).", "Together these used 11 vCPU-minutes."]}}